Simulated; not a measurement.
{"material": "amorphous Si₇₆N₂₄ at 2.488 g/cm³", "nominal_atomic_percent": {"N": 24.0, "Si": 76.0}, "how_its_cells_were_made": "Learned potentials (NEPs) cooled 6 melts of about 100 atoms (starting temperature 2900 to 3400 K) at 5 to 22 K/ps, at the stated density. Of several coolings of each, the amorphous one of lowest energy was annealed by the learned potential PET-MAD. The amorphous ones were 6 from NEP89. VASP, in r²SCAN+rVV10 without spin, then relaxed each glass's atoms at 0 K. Springs hindered gas molecules from forming while it was hot. The density is an input. So fast a quench leaves far more dangling bonds than a real film has, and the composition may really crystallise or unmix.", "cell": "Number 1 of 6. One cell's values scatter about the glass's.", "atoms_in_the_cell": {"N": 24, "Si": 76}, "structure": {"method": "A learned potential's quench, last relaxed in r²SCAN+rVV10 by our DFT code.", "cubic_cell_side_angstrom": 11.814, "positions_angstrom": {"N": [[6.47, 1.81, 2.83], [10.23, 10.79, 8.51], [0.89, 10.09, 9.88], [2.38, 11.52, 2.3], [11.2, 0.33, 11.03], [4.49, 9.89, 1.62], [4.72, 0.93, 0.99], [7.43, 8.6, 0.03], [8.02, 11.03, 10.4], [2.95, 8.25, 9.2], [2.53, 8.43, 0.02], [2.93, 11.17, 11.41], [6.81, 7.15, 6.71], [6.06, 7.97, 9.42], [4.96, 9.2, 7.47], [7.49, 1.71, 0.1], [0.11, 7.81, 8.64], [0.18, 10.6, 3.84], [7.63, 9.79, 7.79], [9.05, 8.38, 9.64], [0.42, 10.12, 0.89], [7.02, 11.07, 1.34], [2.14, 8.77, 2.75], [9.72, 10.05, 0.56]], "Si": [[1.43, 8.95, 8.64], [7.64, 7.68, 10.43], [10.88, 6.66, 1.29], [4.47, 4.24, 1.43], [2.48, 5.73, 6.8], [9.93, 0.99, 2.42], [1.27, 10.22, 2.57], [8.08, 2.35, 3.29], [10.15, 3.48, 10.32], [1.07, 1.41, 8.66], [1.98, 10.11, 6.65], [6.47, 0.94, 1.33], [3.5, 7.12, 5.2], [3.34, 2.22, 4.6], [6.48, 5.39, 6.87], [10.8, 11.4, 0.71], [7.0, 1.39, 6.87], [8.81, 6.46, 2.33], [7.71, 10.97, 6.43], [8.03, 10.24, 0.15], [6.98, 7.81, 1.53], [11.49, 7.64, 5.26], [1.71, 9.95, 11.39], [0.77, 5.79, 2.65], [2.84, 0.13, 7.82], [2.99, 7.21, 10.62], [7.09, 7.7, 5.04], [10.73, 7.76, 9.96], [8.26, 3.34, 11.78], [8.13, 4.51, 8.36], [4.42, 1.45, 6.6], [4.98, 6.6, 1.69], [11.81, 1.99, 11.07], [3.88, 11.34, 9.91], [2.42, 2.93, 10.17], [11.6, 0.55, 3.92], [10.95, 8.81, 0.36], [10.69, 1.39, 5.92], [1.78, 3.77, 5.61], [1.63, 5.22, 10.79], [8.82, 4.15, 2.05], [10.13, 11.12, 6.72], [5.22, 3.01, 3.38], [6.12, 9.88, 2.32], [4.43, 9.18, 9.09], [1.84, 1.23, 3.01], [2.16, 4.64, 1.18], [10.5, 4.74, 7.7], [8.65, 2.55, 5.5], [9.29, 6.84, 4.58], [6.5, 8.47, 7.74], [0.17, 2.9, 7.14], [8.76, 10.04, 9.1], [6.24, 9.93, 4.75], [11.57, 11.4, 9.48], [10.91, 3.1, 2.31], [11.75, 4.24, 4.18], [4.31, 2.32, 11.7], [4.14, 9.28, 5.94], [4.1, 2.91, 8.4], [0.21, 6.58, 7.36], [3.42, 8.46, 1.56], [7.53, 0.94, 10.29], [8.51, 2.2, 8.55], [1.65, 7.49, 3.85], [4.45, 5.18, 8.05], [6.5, 4.5, 4.64], [5.4, 6.42, 3.98], [5.19, 6.35, 9.95], [11.77, 9.92, 5.46], [7.32, 5.31, 10.49], [11.05, 5.6, 10.97], [1.09, 2.62, 1.24], [9.8, 4.69, 5.46], [3.69, 11.38, 1.16], [5.29, 1.43, 9.8]]}}, "density": {"method": "It's an input.", "g_per_cm3": 2.49}, "pressure": {"method": "The static pressure at that density, in r²SCAN+rVV10 by our DFT code.", "known_error": "It was within 1.5 GPa of VASP's in 19 films. It depends on the quench, and isn't a prediction of a deposited film's stress.", "gpa": -2.8}, "thermal_conductivity": {"method": "Calculated by the harmonic theory of Allen and Feldman, in r²SCAN+rVV10 without spin, by our plane-wave PAW DFT code. That relaxed the cell's atoms again at its volume, to 0.003 eV/Å, and found its force constants by perturbation theory, at 500 eV and the k-point (¼, ¼, ¼). They were interpolated to 4×4×4 wavevectors. The long-ranged forces of the Born charges are left out in this cell, where the filled and empty levels at that k-point, which may be a defect's, lie within 0.5 eV, and the levels there are smeared by 0.05 eV. A mode's diffusivity sums its couplings to the others by the heat flux, and we gave that sum's delta function a Gaussian's standard deviation of 1.3 meV, which is four spacings of the lower half of the modes. The modes have Bose–Einstein statistics, and the structure is frozen at every temperature. Anharmonicity, the long free paths of sound waves, any electrons' heat and a film's interfaces are left out.", "known_error": "It failed its check, and can read far too low. For 17 films of silicon nitride, silicon and carbon at room temperature, it gave a median 0.7 of the measured value, and 0.4 to 1.0 for eight in ten. It told them apart no better than one constant does. Hydrogenated silicon came out at a third of the measured value, and a bulk diamond-like carbon at under a tenth. Three carbon films read 0.8 to 1.5 at room temperature, and 0.4 to 0.9 at 100 K.", "cautions": ["Some of these results are doubtful; see the notes after them."], "at_300_k_w_per_m_k": 0.816, "along_x_y_and_z_at_300_k_w_per_m_k": [0.9, 0.794, 0.754], "by_temperature_w_per_m_k": {"100 K": 0.432, "150 K": 0.604, "200 K": 0.709, "250 K": 0.774, "300 K": 0.816, "400 K": 0.865, "500 K": 0.89, "600 K": 0.904}, "notes_on_the_results": {"cautions": ["In this cell, halving or doubling the Gaussian changes the value at 100 K by 15%."]}}, "run_times": ["r²SCAN+rVV10 relaxation, perturbation theory and Allen–Feldman sums in our DFT code (100 atoms): 588 s on 16 vCPUs (AMD EPYC)."]}